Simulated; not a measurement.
{"material": "amorphous SiO₂/largely crystalline HfO₂ with an oxide layer of 50% Be and 50% Cs", "family": "dipole layers between amorphous silica and largely crystalline hafnia", "design": {"dopant": "Cs", "codopant": "Be", "share": 50}, "added_cations_1e14_per_cm2": {"Be": 3.63, "Cs": 3.63}, "method": "Learned potentials made this structure. NEP89 quenched the two films, and PET-MAD relaxed them, and then, with every mass set to 25 u, melted the middle of the stack at 5000 K, held it at 3200 K for 4.5 ps, cooled it to 1400 K in 9 ps and then to 100 K, and relaxed it. r²SCAN at 500 eV (PAW, Γ point, dipole correction) then relaxed it for up to 12 steps, towards 0.12 eV/Å. Atoms tagged 0 stayed where the potentials put them, and those tagged 2 moved as one body. The undoped stacks' and crystalline oxides' values were calculated beforehand in the DFT code, with the same PAW files. A threshold shift is the vacuum step of a blank, which is the same stack with a layer of HfO₂, less this stack's.", "check_against_measurements": "This method missed its check: for six elements, differences between mean shifts were 0.32 V off, where 0.25 was allowed and predicting no change gives 0.44. That supports a large change's direction, and not its size. The other quantities are unchecked. No measured shift was compared for Be. No measured shift was compared for Cs.", "limits": "There is no silicon channel, gate metal or fixed charge, and the layer was put at the interface by hand. The potentials have no explicit long-range electrostatics. PET-MAD's energies favour large dipoles more than r²SCAN's do, so it probably exaggerates differences between layers. The slab's free faces can set its gap. The melt's height is fixed by an assumed volume for each oxide, which the added thickness mostly repeats.", "note": "This is one small glass. Its step scatters from glass to glass by 0.6 to 1.2 V, depending on the layer, so only the mean of many is a prediction. A state's shares are as the DFT code divides it among the atoms, and another division would give other shares.", "zero_of_the_shifts": "The blank only adds HfO₂ to HfO₂, which should shift nothing, yet its vacuum step lies 0.26 ± 0.05 V from that of the stack with no layer, for an unknown cause. So the zero of these shifts is unsure by about that much, and those from the blank were mostly more negative than the measured ones.", "threshold_shift_of_all_cells_V": {"mean": -1.373, "standard_error": 0.101, "cells": 124, "mean_from_the_stack_with_no_layer": -1.105}, "r2SCAN": {"vacuum_step_hafnia_less_silica_eV": 0.544, "slab_gap_eV": 2.617, "highest_filled_state_shares": {"O": 0.94, "Si": 0.0, "Hf": 0.04, "Cs": 0.0, "Be": 0.01}, "lowest_empty_state_shares": {"O": 0.52, "Si": 0.47, "Hf": 0.0, "Cs": 0.0, "Be": 0.0}, "threshold_shift_V": -2.006, "largest_force_left_eV_per_angstrom": 0.067, "dopants": {"Be": {"effective_coordination_number": 3.14, "oxygen_bond_angstrom": 1.583, "share_of_its_oxygens_on_Si": 0.42, "share_of_its_oxygens_on_Hf": 0.58}, "Cs": {"effective_coordination_number": 5.47, "oxygen_bond_angstrom": 3.119, "share_of_its_oxygens_on_Si": 0.62, "share_of_its_oxygens_on_Hf": 0.5}}, "Si_O_Si_bridges": 43, "oxygens_on_one_Si": 9, "O_O_bonds": 0}, "structure_from_the_learned_potentials": {"cell_angstrom": [10.5, 10.5, 29.0], "elements": "O Si O O O O O O O O O O O Si Si Si O O Si Si O O O O Si Si O Si Si O Si O Si O O O O Si O Si Si O O O Si O O O O O Si O O O O O O O Si O Si O Si O O Si Si Si Si O O O Hf O O Hf Hf O O O O O O O O O O O O Hf O O O Hf O Hf O O O O O O Hf O Hf O O Hf Hf Hf O O Hf O O O Hf Hf O O O O Hf O Hf Hf O Hf O Hf O Hf O O Hf Hf O O O Hf O O O Hf O Cs O O Be Be O Be O Cs Be Cs O Cs", "tags": "01100111000100001100110111110001100100111000001010010110000111100011001111121122222111212221111211212221112211212222112211212122112221122211121211111111111111", "positions_angstrom": [[9.02, 7.674, 6.063], [8.507, 7.174, 11.933], [5.822, 4.291, 12.393], [6.569, 7.898, 8.673], [5.704, 0.952, 7.715], [0.299, 9.694, 12.22], [9.015, 8.011, 13.193], [2.684, 1.87, 9.424], [7.184, 9.766, 6.125], [5.627, 4.313, 5.497], [6.888, 3.154, 7.382], [0.539, 3.788, 12.344], [9.786, 10.264, 6.023], [10.114, 6.482, 6.401], [3.222, 9.884, 6.343], [6.782, 3.162, 5.753], [0.956, 8.245, 14.192], [4.574, 6.736, 12.675], [4.653, 4.762, 6.763], [9.652, 3.538, 6.038], [5.544, 6.037, 10.314], [1.188, 6.024, 10.678], [3.261, 10.345, 7.895], [5.237, 2.81, 9.71], [4.205, 8.324, 12.589], [2.18, 5.871, 9.489], [1.81, 10.053, 10.236], [10.195, 9.043, 13.62], [9.175, 4.836, 8.66], [6.327, 1.685, 5.263], [5.993, 0.391, 6.191], [7.096, 10.138, 10.201], [1.868, 9.734, 11.824], [0.166, 2.249, 5.896], [3.303, 5.57, 6.338], [9.467, 5.903, 11.927], [5.41, 5.811, 7.728], [2.508, 6.942, 6.755], [2.734, 8.366, 11.872], [3.317, 0.075, 14.231], [7.706, 8.858, 9.405], [2.224, 7.022, 8.348], [3.272, 8.268, 6.263], [9.987, 6.098, 7.993], [8.67, 9.215, 6.554], [1.891, 0.118, 5.722], [8.503, 7.944, 10.502], [4.352, 3.371, 7.599], [9.414, 10.07, 14.57], [10.084, 5.055, 5.591], [0.534, 0.724, 6.425], [9.899, 4.298, 9.978], [1.067, 7.062, 6.044], [2.598, 0.349, 12.771], [0.537, 7.239, 16.668], [8.748, 9.251, 8.175], [8.274, 3.358, 5.182], [9.363, 3.619, 7.621], [5.638, 2.512, 8.188], [3.69, 3.11, 11.637], [6.36, 10.444, 11.72], [5.835, 1.438, 11.85], [0.081, 4.894, 11.376], [4.597, 10.316, 5.623], [0.81, 0.624, 8.055], [6.348, 6.304, 8.928], [3.593, 3.042, 10.08], [5.738, 5.809, 11.939], [2.168, 0.381, 8.945], [7.698, 5.417, 8.924], [5.224, 9.236, 11.727], [3.01, 4.543, 9.424], [1.877, 8.471, 15.947], [1.966, 9.05, 18.052], [9.03, 6.168, 18.197], [1.999, 0.714, 23.386], [1.965, 10.282, 19.698], [7.453, 0.785, 19.363], [3.748, 7.113, 23.817], [3.748, 9.92, 23.758], [7.246, 9.922, 23.766], [7.25, 1.863, 23.816], [3.748, 4.67, 23.763], [5.422, 9.313, 17.679], [7.218, 3.424, 20.157], [5.3, 6.628, 18.892], [8.988, 4.717, 21.81], [6.775, 9.644, 15.43], [8.997, 7.438, 22.002], [8.997, 0.716, 23.388], [5.497, 9.965, 21.804], [7.445, 10.19, 12.856], [0.246, 5.859, 19.933], [5.404, 10.396, 19.536], [3.53, 7.52, 16.336], [1.998, 5.965, 23.39], [9.176, 3.142, 18.27], [7.382, 5.926, 20.052], [8.987, 9.966, 21.804], [7.235, 1.888, 16.208], [7.246, 4.673, 23.771], [5.497, 4.717, 21.809], [5.499, 0.715, 23.39], [4.006, 9.064, 14.039], [5.636, 4.798, 19.686], [3.805, 8.825, 20.054], [3.748, 1.861, 23.816], [0.249, 3.301, 22.29], [9.042, 4.731, 19.683], [1.898, 4.542, 19.591], [1.996, 4.712, 21.808], [7.146, 8.852, 20.109], [3.75, 8.551, 22.287], [1.999, 2.186, 21.998], [5.498, 7.438, 22.004], [1.996, 9.961, 21.803], [3.757, 7.692, 18.322], [0.234, 7.376, 18.588], [0.246, 9.92, 23.756], [0.249, 7.113, 23.816], [0.206, 0.861, 19.243], [0.327, 8.835, 20.187], [0.249, 8.55, 22.286], [5.423, 1.364, 18.04], [7.248, 3.306, 22.293], [9.041, 10.121, 19.715], [7.25, 7.114, 23.818], [3.749, 3.302, 22.29], [6.132, 4.112, 17.889], [5.734, 0.681, 16.193], [0.25, 1.862, 23.815], [8.997, 5.967, 23.393], [5.5, 2.188, 22.004], [3.797, 3.943, 20.091], [7.395, 7.362, 18.626], [5.499, 5.966, 23.394], [8.998, 2.19, 22.002], [0.247, 4.671, 23.761], [1.415, 3.288, 18.173], [7.242, 2.502, 18.159], [3.612, 0.808, 19.765], [1.998, 7.435, 22.0], [2.241, 10.435, 15.421], [7.248, 8.555, 22.29], [2.363, 6.348, 18.721], [0.196, 2.15, 15.43], [9.052, 8.713, 18.333], [6.855, 7.254, 16.734], [7.866, 9.933, 14.29], [5.224, 2.867, 11.956], [4.431, 1.138, 14.732], [0.176, 2.545, 18.872], [7.062, 6.64, 12.357], [8.837, 5.692, 15.3], [6.302, 8.579, 16.445], [9.462, 1.526, 10.996], [0.181, 3.385, 20.266], [4.31, 4.675, 15.373]]}, "structure_after_r2SCAN": {"cell_angstrom": [10.5, 10.5, 29.0], "elements": "O Si O O O O O O O O O O O Si Si Si O O Si Si O O O O Si Si O Si Si O Si O Si O O O O Si O Si Si O O O Si O O O O O Si O O O O O O O Si O Si O Si O O Si Si Si Si O O O Hf O O Hf Hf O O O O O O O O O O O O Hf O O O Hf O Hf O O O O O O Hf O Hf O O Hf Hf Hf O O Hf O O O Hf Hf O O O O Hf O Hf Hf O Hf O Hf O Hf O O Hf Hf O O O Hf O O O Hf O Cs O O Be Be O Be O Cs Be Cs O Cs", "tags": "01100111000100001100110111110001100100111000001010010110000111100011001111121122222111212221111211212221112211212222112211212122112221122211121211111111111111", "positions_angstrom": [[9.02, 7.674, 6.063], [8.527, 7.122, 11.923], [5.942, 4.172, 12.295], [6.569, 7.898, 8.673], [5.704, 0.952, 7.715], [0.434, 9.527, 12.233], [9.079, 7.94, 13.175], [2.686, 1.884, 9.395], [7.184, 9.766, 6.125], [5.627, 4.313, 5.497], [6.888, 3.154, 7.382], [0.634, 3.805, 12.306], [9.786, 10.264, 6.023], [10.114, 6.482, 6.401], [3.222, 9.884, 6.343], [6.782, 3.162, 5.753], [1.048, 7.994, 14.202], [4.596, 6.561, 12.637], [4.653, 4.762, 6.763], [9.652, 3.538, 6.038], [5.553, 5.991, 10.296], [1.182, 6.045, 10.663], [3.261, 10.345, 7.895], [5.246, 2.802, 9.71], [4.274, 8.149, 12.56], [2.206, 5.884, 9.509], [1.882, 10.065, 10.256], [10.348, 8.873, 13.64], [9.175, 4.836, 8.66], [6.327, 1.685, 5.263], [5.993, 0.391, 6.191], [7.129, 10.099, 10.221], [1.986, 9.632, 11.816], [0.166, 2.249, 5.896], [3.303, 5.57, 6.338], [9.449, 5.825, 11.887], [5.41, 5.811, 7.728], [2.508, 6.942, 6.755], [2.856, 8.261, 11.746], [3.43, -0.17, 14.293], [7.728, 8.833, 9.413], [2.224, 7.022, 8.348], [3.272, 8.268, 6.263], [9.987, 6.098, 7.993], [8.67, 9.215, 6.554], [1.891, 0.118, 5.722], [8.522, 7.89, 10.486], [4.352, 3.371, 7.599], [9.578, 9.943, 14.541], [10.084, 5.055, 5.591], [0.534, 0.724, 6.425], [9.936, 4.276, 9.948], [1.067, 7.062, 6.044], [2.731, 0.177, 12.831], [1.039, 6.693, 16.553], [8.748, 9.251, 8.175], [8.274, 3.358, 5.182], [9.363, 3.619, 7.621], [5.638, 2.512, 8.188], [3.717, 3.038, 11.649], [6.417, 10.361, 11.754], [5.839, 1.338, 11.837], [0.114, 4.882, 11.338], [4.597, 10.316, 5.623], [0.81, 0.624, 8.055], [6.348, 6.304, 8.928], [3.596, 3.026, 10.094], [5.794, 5.702, 11.905], [2.168, 0.381, 8.945], [7.698, 5.417, 8.924], [5.336, 9.1, 11.799], [3.021, 4.545, 9.468], [2.261, 8.046, 15.858], [2.402, 8.538, 17.929], [9.476, 5.61, 18.066], [2.441, 0.148, 23.28], [2.401, 9.74, 19.614], [7.902, 0.214, 19.267], [4.19, 6.547, 23.712], [4.19, 9.354, 23.652], [7.689, 9.356, 23.66], [7.692, 1.297, 23.71], [4.191, 4.105, 23.657], [5.784, 8.821, 17.591], [7.647, 2.874, 20.052], [5.725, 6.078, 18.732], [9.431, 4.151, 21.704], [6.986, 9.198, 15.305], [9.44, 6.872, 21.896], [9.44, 0.15, 23.282], [5.939, 9.399, 21.698], [7.538, 10.161, 12.862], [0.682, 5.309, 19.825], [5.828, 9.843, 19.49], [3.93, 7.086, 16.206], [2.441, 5.399, 23.284], [9.605, 2.557, 18.182], [7.823, 5.388, 19.936], [9.43, 9.4, 21.698], [7.526, 1.351, 16.121], [7.689, 4.107, 23.666], [5.94, 4.151, 21.703], [5.942, 0.15, 23.284], [3.998, 8.77, 14.047], [6.073, 4.271, 19.587], [4.228, 8.269, 19.944], [4.19, 1.295, 23.71], [0.692, 2.736, 22.184], [9.478, 4.178, 19.577], [2.343, 3.993, 19.487], [2.438, 4.147, 21.702], [7.59, 8.281, 19.989], [4.193, 7.985, 22.181], [2.442, 1.62, 21.892], [5.941, 6.872, 21.899], [2.438, 9.396, 21.697], [4.177, 7.169, 18.2], [0.684, 6.81, 18.481], [0.688, 9.354, 23.65], [0.692, 6.547, 23.71], [0.637, 0.311, 19.162], [0.774, 8.268, 20.071], [0.691, 7.984, 22.18], [5.824, 0.861, 18.049], [7.691, 2.74, 22.187], [9.488, 9.556, 19.611], [7.692, 6.548, 23.712], [4.192, 2.736, 22.184], [6.593, 3.578, 17.804], [5.983, 0.212, 16.182], [0.692, 1.296, 23.709], [9.439, 5.401, 23.287], [5.943, 1.622, 21.898], [4.24, 3.409, 19.974], [7.844, 6.813, 18.497], [5.942, 5.4, 23.288], [9.441, 1.624, 21.896], [0.69, 4.105, 23.655], [1.845, 2.741, 18.073], [7.668, 1.94, 18.09], [4.04, 0.255, 19.729], [2.441, 6.87, 21.894], [2.378, 10.115, 15.482], [7.69, 7.989, 22.184], [2.798, 5.808, 18.611], [0.544, 1.94, 15.479], [9.507, 8.158, 18.212], [7.278, 6.809, 16.598], [8.04, 9.706, 14.237], [5.26, 2.773, 11.92], [4.626, 0.785, 14.785], [0.61, 1.985, 18.795], [7.08, 6.587, 12.334], [9.398, 5.449, 15.1], [6.652, 8.121, 16.354], [9.442, 1.559, 11.458], [0.619, 2.837, 20.162], [5.044, 4.406, 15.45]]}, "run_times": ["melt and quench of 2 cells with the learned potential PET-MAD, 64 runs (158 atoms): 2,095 to 4,221 s each on 4 vCPUs (AMD EPYC, Intel Xeon).", "r²SCAN relaxation, 125 runs (158 atoms): 93 to 1,151 s each on 16 vCPUs (AMD EPYC, Intel Xeon).", "HSE06 single point, 4 runs (158 atoms): 336 to 896 s each on 16 vCPUs (AMD EPYC, Intel Xeon)."]}